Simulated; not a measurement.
{"material": "amorphous SiO₂/largely crystalline HfO₂ with an oxide layer of 75% Rb and 25% Ge", "family": "dipole layers between amorphous silica and largely crystalline hafnia", "design": {"dopant": "Rb", "codopant": "Ge", "share": 25}, "added_cations_1e14_per_cm2": {"Ge": 1.81, "Rb": 5.44}, "method": "Learned potentials made this structure. NEP89 quenched the two films, and PET-MAD relaxed them, and then, with every mass set to 25 u, melted the middle of the stack at 5000 K, held it at 3200 K for 4.5 ps, cooled it to 1400 K in 9 ps and then to 100 K, and relaxed it. r²SCAN at 500 eV (PAW, Γ point, dipole correction) then relaxed it for up to 12 steps, towards 0.12 eV/Å. Atoms tagged 0 stayed where the potentials put them, and those tagged 2 moved as one body. The undoped stacks' and crystalline oxides' values were calculated beforehand in the DFT code, with the same PAW files. A threshold shift is the vacuum step of a blank, which is the same stack with a layer of HfO₂, less this stack's.", "check_against_measurements": "This method missed its check: for six elements, differences between mean shifts were 0.32 V off, where 0.25 was allowed and predicting no change gives 0.44. That supports a large change's direction, and not its size. The other quantities are unchecked. No measured shift was compared for Ge. No measured shift was compared for Rb.", "limits": "There is no silicon channel, gate metal or fixed charge, and the layer was put at the interface by hand. The potentials have no explicit long-range electrostatics. PET-MAD's energies favour large dipoles more than r²SCAN's do, so it probably exaggerates differences between layers. The slab's free faces can set its gap. The melt's height is fixed by an assumed volume for each oxide, which the added thickness mostly repeats.", "note": "This is one small glass. Its step scatters from glass to glass by 0.6 to 1.2 V, depending on the layer, so only the mean of many is a prediction. A state's shares are as the DFT code divides it among the atoms, and another division would give other shares.", "zero_of_the_shifts": "The blank only adds HfO₂ to HfO₂, which should shift nothing, yet its vacuum step lies 0.26 ± 0.05 V from that of the stack with no layer, for an unknown cause. So the zero of these shifts is unsure by about that much, and those from the blank were mostly more negative than the measured ones.", "threshold_shift_of_all_cells_V": {"mean": -1.638, "standard_error": 0.102, "cells": 123, "mean_from_the_stack_with_no_layer": -1.373}, "r2SCAN": {"vacuum_step_hafnia_less_silica_eV": -0.201, "slab_gap_eV": 3.925, "highest_filled_state_shares": {"O": 0.93, "Si": 0.0, "Hf": 0.05, "Rb": 0.02, "Ge": 0.0}, "lowest_empty_state_shares": {"O": 0.58, "Si": 0.09, "Hf": 0.08, "Rb": 0.23, "Ge": 0.02}, "threshold_shift_V": -1.227, "largest_force_left_eV_per_angstrom": 0.108, "dopants": {"Ge": {"effective_coordination_number": 3.97, "oxygen_bond_angstrom": 1.756, "share_of_its_oxygens_on_Si": 0.29, "share_of_its_oxygens_on_Hf": 0.57}, "Rb": {"effective_coordination_number": 5.82, "oxygen_bond_angstrom": 2.944, "share_of_its_oxygens_on_Si": 0.42, "share_of_its_oxygens_on_Hf": 0.54}}, "Si_O_Si_bridges": 46, "oxygens_on_one_Si": 4, "O_O_bonds": 0}, "structure_from_the_learned_potentials": {"cell_angstrom": [10.5, 10.5, 29.0], "elements": "O Si Si Si O O O Si O O O Si Si O Si O Si Si Si O Si O O Si O O O Si Si O O O O O Si O O Si O O Si O O O O Si O O Si O O O O Si O Si O O O Si Si O O Si O O O O O O O O O O O O O O O Hf O O O Hf O O O Hf O O Hf O Hf O O O O Hf O O O Hf O O Hf O O Hf Hf Hf O O O Hf O Hf O O O O O Hf Hf Hf Hf O O O Hf Hf O O Hf O O O Hf Hf Hf O Hf O O O O O O Rb O Ge Rb Rb Rb O Rb O Rb Ge O", "tags": "001111000001101110010001101001100011101001111100110101001111100011011110122121111112121212212111211222211221211221212212121221111222122211212221111111111111111", "positions_angstrom": [[3.377, 3.662, 5.738], [4.443, 4.417, 6.722], [7.151, 6.535, 8.896], [2.431, 0.04, 13.262], [7.676, 6.861, 12.132], [2.118, 7.547, 11.704], [4.053, 10.207, 8.186], [3.452, 9.07, 7.183], [10.32, 10.194, 5.551], [0.429, 7.787, 6.834], [9.6, 4.135, 7.049], [3.61, 8.173, 11.749], [4.865, 9.934, 9.581], [0.727, 4.237, 5.094], [5.914, 1.757, 11.222], [4.842, 0.603, 10.685], [0.677, 7.257, 11.097], [1.226, 7.245, 8.183], [0.24, 4.218, 8.168], [0.337, 5.687, 11.3], [5.361, 7.169, 6.666], [0.87, 9.965, 8.006], [9.397, 2.346, 5.06], [8.42, 7.96, 11.206], [0.63, 1.283, 9.912], [4.699, 8.564, 6.279], [7.367, 1.393, 10.465], [9.644, 3.925, 5.462], [10.428, 0.563, 8.681], [3.633, 4.981, 13.803], [9.081, 10.335, 9.223], [4.219, 6.012, 6.599], [7.773, 5.666, 7.693], [6.551, 6.678, 5.674], [1.534, 2.105, 10.973], [5.36, 3.05, 10.394], [10.037, 3.865, 9.559], [0.819, 9.331, 6.506], [6.182, 1.808, 12.758], [2.749, 7.837, 8.021], [1.814, 3.294, 5.94], [8.252, 7.494, 9.643], [2.12, 1.077, 12.02], [3.549, 9.418, 12.747], [6.021, 4.896, 12.584], [4.452, 5.417, 12.483], [6.019, 4.172, 6.329], [0.948, 5.666, 8.279], [7.669, 10.4, 9.973], [6.434, 9.794, 9.133], [9.992, 1.498, 7.428], [1.12, 9.899, 13.826], [1.41, 1.772, 5.53], [4.016, 3.772, 9.893], [2.364, 9.515, 6.055], [7.235, 5.285, 6.184], [4.548, 7.051, 12.447], [2.646, 2.927, 10.161], [0.658, 7.78, 9.585], [10.077, 4.283, 11.118], [7.231, 5.364, 11.626], [4.112, 3.984, 8.246], [5.928, 7.349, 8.194], [10.37, 1.303, 5.846], [6.697, 5.531, 10.096], [0.457, 3.084, 11.799], [1.483, 3.366, 7.538], [7.796, 9.452, 11.343], [4.246, 8.618, 10.326], [8.556, 4.391, 11.709], [3.853, 5.003, 10.999], [8.346, 4.826, 5.067], [10.337, 4.356, 18.186], [3.413, 5.394, 22.122], [10.412, 0.143, 22.119], [8.695, 1.554, 20.24], [6.912, 7.922, 21.932], [5.146, 6.753, 20.243], [5.24, 4.041, 19.921], [3.412, 8.182, 19.764], [6.965, 6.772, 18.266], [6.891, 1.323, 18.361], [1.621, 1.564, 20.276], [10.413, 3.92, 23.508], [1.65, 9.289, 20.075], [8.661, 2.627, 23.879], [8.657, 4.085, 20.139], [1.662, 1.257, 22.402], [10.344, 6.847, 18.226], [5.162, 7.879, 23.887], [3.413, 3.919, 23.504], [10.431, 1.657, 18.254], [5.164, 1.256, 22.402], [3.424, 0.841, 14.255], [1.644, 6.786, 20.177], [8.497, 0.167, 16.328], [3.411, 2.668, 21.918], [8.819, 0.368, 18.184], [5.393, 9.276, 19.622], [1.666, 5.067, 23.938], [3.412, 0.141, 22.116], [8.662, 6.512, 22.419], [1.662, 2.626, 23.872], [4.936, 5.34, 16.324], [1.657, 5.547, 18.46], [8.663, 10.323, 23.936], [10.413, 5.396, 22.126], [6.911, 8.001, 19.849], [10.411, 9.176, 23.514], [1.652, 0.311, 18.598], [8.446, 9.23, 19.451], [5.162, 2.625, 23.874], [10.405, 2.672, 21.921], [8.667, 5.471, 18.696], [5.163, 5.066, 23.937], [10.413, 8.208, 19.715], [10.403, 7.923, 21.933], [8.66, 7.88, 23.894], [3.431, 6.889, 18.264], [6.911, 2.67, 21.919], [4.896, 0.701, 16.463], [8.662, 1.26, 22.404], [6.964, 2.834, 19.772], [5.165, 6.508, 22.415], [6.914, 3.919, 23.507], [0.048, 9.596, 18.182], [7.06, 4.233, 18.151], [1.971, 5.528, 16.239], [5.004, 0.459, 18.521], [3.412, 9.175, 23.511], [6.914, 5.395, 22.124], [1.664, 10.322, 23.933], [10.396, 2.938, 19.816], [5.161, 10.322, 23.933], [1.66, 7.88, 23.886], [8.664, 5.068, 23.94], [5.179, 5.478, 18.427], [3.394, 3.053, 19.847], [6.913, 9.174, 23.513], [3.386, 4.403, 18.304], [1.663, 6.509, 22.416], [6.913, 0.142, 22.119], [3.41, 7.92, 21.93], [8.694, 6.776, 20.3], [5.133, 1.548, 20.278], [3.21, 3.053, 15.74], [3.361, 9.64, 18.299], [10.12, 8.541, 15.663], [9.94, 8.076, 11.765], [3.433, 4.785, 15.63], [9.395, 0.762, 12.903], [6.393, 2.989, 15.385], [0.315, 2.91, 15.853], [1.607, 4.107, 19.992], [3.135, 8.263, 15.84], [3.372, 1.704, 18.381], [6.064, 10.019, 14.172], [3.329, 1.314, 15.948], [1.864, 0.601, 16.527]]}, "structure_after_r2SCAN": {"cell_angstrom": [10.5, 10.5, 29.0], "elements": "O Si Si Si O O O Si O O O Si Si O Si O Si Si Si O Si O O Si O O O Si Si O O O O O Si O O Si O O Si O O O O Si O O Si O O O O Si O Si O O O Si Si O O Si O O O O O O O O O O O O O O O Hf O O O Hf O O O Hf O O Hf O Hf O O O O Hf O O O Hf O O Hf O O Hf Hf Hf O O O Hf O Hf O O O O O Hf Hf Hf Hf O O O Hf Hf O O Hf O O O Hf Hf Hf O Hf O O O O O O Rb O Ge Rb Rb Rb O Rb O Rb Ge O", "tags": "001111000001101110010001101001100011101001111100110101001111100011011110122121111112121212212111211222211221211221212212121221111222122211212221111111111111111", "positions_angstrom": [[3.377, 3.662, 5.738], [4.443, 4.417, 6.722], [7.16, 6.545, 8.895], [2.436, 0.111, 13.145], [7.713, 6.88, 12.127], [2.155, 7.541, 11.674], [4.053, 10.207, 8.186], [3.452, 9.07, 7.183], [10.32, 10.194, 5.551], [0.429, 7.787, 6.834], [9.6, 4.135, 7.049], [3.63, 8.217, 11.704], [4.889, 9.96, 9.565], [0.727, 4.237, 5.094], [5.941, 1.79, 11.192], [4.88, 0.622, 10.67], [0.695, 7.281, 11.098], [1.226, 7.245, 8.183], [0.24, 4.218, 8.168], [0.328, 5.715, 11.308], [5.361, 7.169, 6.666], [0.87, 9.965, 8.006], [9.397, 2.346, 5.06], [8.437, 7.988, 11.194], [0.619, 1.372, 9.847], [4.699, 8.564, 6.279], [7.374, 1.428, 10.404], [9.644, 3.925, 5.462], [10.428, 0.563, 8.681], [3.519, 5.153, 13.615], [9.099, 10.327, 9.231], [4.219, 6.012, 6.599], [7.773, 5.666, 7.693], [6.551, 6.678, 5.674], [1.518, 2.163, 10.926], [5.334, 3.071, 10.392], [10.017, 3.905, 9.559], [0.819, 9.331, 6.506], [6.252, 1.849, 12.718], [2.749, 7.837, 8.021], [1.814, 3.294, 5.94], [8.261, 7.512, 9.633], [2.162, 1.068, 11.85], [3.553, 9.459, 12.7], [6.008, 4.938, 12.561], [4.466, 5.523, 12.385], [6.019, 4.172, 6.329], [0.948, 5.666, 8.279], [7.68, 10.422, 9.965], [6.454, 9.809, 9.113], [9.992, 1.498, 7.428], [1.124, 9.968, 13.702], [1.41, 1.772, 5.53], [4.013, 3.822, 9.883], [2.364, 9.515, 6.055], [7.235, 5.285, 6.184], [4.654, 7.146, 12.347], [2.608, 3.046, 10.154], [0.658, 7.786, 9.578], [10.072, 4.309, 11.122], [7.242, 5.39, 11.631], [4.112, 3.984, 8.246], [5.928, 7.349, 8.194], [10.37, 1.303, 5.846], [6.729, 5.54, 10.094], [0.451, 3.109, 11.799], [1.483, 3.366, 7.538], [7.794, 9.474, 11.334], [4.237, 8.653, 10.273], [8.56, 4.407, 11.738], [3.905, 5.118, 10.888], [8.346, 4.826, 5.067], [10.264, 4.702, 17.873], [3.357, 5.789, 21.817], [10.355, 0.538, 21.814], [8.646, 1.928, 19.92], [6.855, 8.317, 21.626], [5.094, 7.12, 19.934], [5.181, 4.408, 19.618], [3.349, 8.533, 19.471], [6.903, 7.138, 17.946], [6.841, 1.683, 18.067], [1.568, 1.946, 19.964], [10.356, 4.315, 23.202], [1.581, 9.656, 19.786], [8.604, 3.022, 23.574], [8.599, 4.461, 19.844], [1.606, 1.652, 22.096], [10.296, 7.2, 17.924], [5.105, 8.274, 23.582], [3.357, 4.314, 23.199], [10.372, 2.011, 17.941], [5.108, 1.651, 22.096], [3.413, 0.994, 14.072], [1.583, 7.162, 19.869], [8.449, 0.508, 16.01], [3.354, 3.063, 21.613], [8.77, 0.725, 17.88], [5.348, 9.626, 19.334], [1.61, 5.462, 23.633], [3.356, 0.536, 21.811], [8.606, 6.907, 22.114], [1.605, 3.021, 23.567], [4.893, 5.666, 16.042], [1.592, 5.889, 18.174], [8.606, 10.718, 23.63], [10.357, 5.791, 21.821], [6.863, 8.357, 19.549], [10.355, 9.571, 23.209], [1.587, 0.658, 18.315], [8.372, 9.6, 19.132], [5.106, 3.02, 23.568], [10.348, 3.067, 21.615], [8.61, 5.825, 18.399], [5.106, 5.461, 23.632], [10.356, 8.566, 19.42], [10.347, 8.318, 21.628], [8.603, 8.275, 23.588], [3.371, 7.227, 17.976], [6.855, 3.065, 21.614], [4.878, 0.984, 16.226], [8.605, 1.655, 22.099], [6.91, 3.204, 19.474], [5.108, 6.903, 22.11], [6.857, 4.314, 23.202], [-0.017, 9.944, 17.884], [7.005, 4.587, 17.855], [1.896, 5.789, 15.974], [4.963, 0.801, 18.27], [3.356, 9.57, 23.206], [6.858, 5.79, 21.818], [1.607, 10.717, 23.627], [10.333, 3.3, 19.509], [5.105, 10.717, 23.628], [1.603, 8.275, 23.58], [8.608, 5.463, 23.634], [5.129, 5.837, 18.149], [3.334, 3.403, 19.536], [6.856, 9.569, 23.208], [3.334, 4.736, 17.986], [1.606, 6.904, 22.11], [6.857, 0.537, 21.814], [3.354, 8.315, 21.625], [8.64, 7.153, 19.986], [5.074, 1.93, 19.976], [3.203, 3.299, 15.458], [3.304, 9.99, 18.028], [10.011, 8.695, 15.476], [9.957, 8.114, 11.747], [3.384, 5.035, 15.441], [9.28, 0.879, 13.125], [6.451, 3.17, 15.275], [0.299, 3.257, 15.53], [1.547, 4.477, 19.681], [3.072, 8.514, 15.604], [3.322, 2.043, 18.068], [6.052, 10.094, 14.154], [3.3, 1.578, 15.731], [1.789, 0.925, 16.254]]}, "run_times": ["melt and quench of 2 cells with the learned potential PET-MAD, 64 runs (159 atoms): 2,054 to 6,371 s each on 4 vCPUs (AMD EPYC, Intel Xeon).", "r²SCAN relaxation, 125 runs (159 atoms): 105 to 773 s each on 16 vCPUs (AMD EPYC, Intel Xeon).", "HSE06 single point, 4 runs (159 atoms): 440 to 1,208 s each on 16 vCPUs (AMD EPYC, Intel Xeon)."]}